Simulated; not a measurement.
{"formula": "Sr8RhPt2", "space_group": "C2/m", "property": "orbital make-up of the electronic states", "method": {"name": "r²SCAN, with Löwdin's projections of the states", "program": "our DFT code", "known_error": "In our tests on 61 crystals, our DFT code and VASP agreed within 0.05 eV on a centre and 1 point on a share nine times in ten, but another choice of orbitals often changes a share by 10 to 60% of itself, and typically moves a centre by 0.1 eV, or by 0.3 for an early metal's d and 0.7 for a metal's p."}, "notes": ["Our DFT code projects the states on free atoms' orbitals, made orthogonal by Löwdin's method, and our own script averages over energy, so counts and shares are approximate.", "A shell's centre is the mean energy of the middle 80% of its filled states, over all its element's atoms, and its marks are the means around their 10% and 90% points. Its count includes its share of the bonds, so a formally empty shell has one too.", "Energies are from the Fermi level, and states are counted down to −12 eV. A shell may have gaps between its marks, so its centre is a mean and needn't be a level. Weight in a distant band can pull a mark far out, and the centre too.", "Densities of states are of both spins, and are converged to about 5%, except beside narrow peaks and in dips. Those at the Fermi level are averaged over about 0.1 eV, so beside a steep edge they take in its tail.", "The rest of the states lies in shells that aren't named, such as most elements' outer s, or in no orbital, as between the atoms. Most metals' empty p shells aren't projected on, so their neighbours' counts and shares take in part of that weight.", "The empty d shell of Sr is projected on for the shares, and not for the counts.", "The d shell of Sr is wide enough to take in part of the neighbours' states, so its weight at the Fermi level can be too high.", "These states are calculated without spin–orbit coupling, which would split Pt 5d."], "values": {"filled_shells": {"Rh 4d": {"electrons_per_atom": 9.2, "centre_eV": -1.65, "lower_mark_eV": -1.8, "upper_mark_eV": -1.4}, "Pt 5d": {"electrons_per_atom": 9.6, "centre_eV": -2.79, "lower_mark_eV": -2.9, "upper_mark_eV": -2.6}}, "states_at_the_fermi_level_per_eV_per_atom": 0.45, "mean_states_per_eV_per_atom_in_ranges_from_the_fermi_level": {"−1.5 to 0 eV": 0.59, "−0.3 to 0 eV": 0.55, "0 to 0.3 eV": 0.47, "0 to 1.5 eV": 0.87}, "shares_at_the_fermi_level_percent": {"Sr 4d": 68, "Pt 5d": 2, "Rh 4d": 2, "the rest": 27}, "states_at_the_fermi_level_per_eV_per_atom_of_its_element": {"Sr 4d": 0.42, "Rh 4d": 0.11, "Pt 5d": 0.061}}, "structure": {"cell": {"a": 13.041, "b": 9.478, "c": 7.292, "beta": 107.88}, "sites": [["Sr", "4i", 0.1373, 0, 0.7533], ["Sr", "4i", 0.4265, 0, 0.2401], ["Sr", "8j", 0.1472, 0.2027, 0.2602], ["Rh", "2a", 0, 0, 0], ["Pt", "4i", 0.3162, 0, 0.5543]], "relaxed_in": "r²SCAN", "starting_structure": "a calculated one from the Alexandria database"}, "ground_state": {"method": "r²SCAN", "program": "our DFT code", "energy_above_hull_meV_per_atom": 19, "magnetic_order": "none"}, "notes_on_the_results": {"notes": ["Within 1.5 eV of the Fermi level the density of states, per eV and atom and averaged over about 0.1 eV, is highest (1.72) at the lower end of that range. Within 1.5 eV of the Fermi level it is lowest (0.44) at −1.30 eV."]}, "run_times": {"this_property": ["Our DFT code, r²SCAN single point with density of states, 2 runs (11 atoms, 5×5×5 k-mesh, 810-point k-mesh for the density of states): 59 to 63 s each on 16 vCPUs (AMD EPYC).", "Of these, the runs added for the analysis of the shells (methods run: r²SCAN) used 17 vCPU-minutes.", "Of these, the runs added for the analysis of the Fermi level (methods run: r²SCAN) used 16 vCPU-minutes.", "A calculation may also rest on runs that weren't added for it."]}}